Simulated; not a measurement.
{"formula": "BaAuBi2", "space_group": "Cmcm", "property": "orbital make-up of the electronic states", "method": {"name": "r²SCAN+rVV10, with Löwdin's projections of the states", "program": "our DFT code", "known_error": "In our tests on 61 crystals, our DFT code and VASP agreed within 0.05 eV on a centre and 1 point on a share nine times in ten, but another choice of orbitals often changes a share by 10 to 60% of itself, and typically moves a centre by 0.1 eV, or by 0.3 for an early metal's d and 0.7 for a metal's p."}, "notes": ["Our DFT code projects the states on free atoms' orbitals, made orthogonal by Löwdin's method, and our own script averages over energy, so counts and shares are approximate.", "A shell's centre is the mean energy of the middle 80% of its filled states, over all its element's atoms, and its marks are the means around their 10% and 90% points. Its count includes its share of the bonds, so a formally empty shell has one too.", "Energies are from the Fermi level, and states are counted down to −12 eV, or −17 for Ba 5p, Bi 6s and Bi 6p. A shell may have gaps between its marks, so its centre is a mean and needn't be a level. Weight in a distant band can pull a mark far out, and the centre too.", "Densities of states are of both spins, and are converged to about 5%, except beside narrow peaks and in dips. Those at the Fermi level are averaged over about 0.1 eV, so beside a steep edge they take in its tail.", "The rest of the states lies in shells that aren't named, such as most elements' outer s, or in no orbital, as between the atoms. Most metals' empty p shells aren't projected on, so their neighbours' counts and shares take in part of that weight.", "The empty d shell of Ba is projected on for the shares, and not for the counts.", "The d shell of Ba is wide enough to take in part of the neighbours' states, so its weight at the Fermi level can be too high.", "These states are calculated without spin–orbit coupling, which would split Au 5d, Ba 5p and Bi 6p."], "structure": {"cell": {"a": 4.898, "b": 19.5, "c": 5.41}, "sites": [["Ba", "4c", 0, 0.1057, 0.25], ["Au", "4c", 0, 0.3205, 0.25], ["Bi", "4c", 0, 0.4641, 0.25], ["Bi", "4c", 0, 0.7456, 0.25]], "relaxed_in": "r²SCAN+rVV10", "starting_structure": "a calculated one from the Alexandria database"}, "values": {"filled_shells": {"Ba 5p": {"electrons_per_atom": 6.0, "centre_eV": -14.21, "lower_mark_eV": -14.4, "upper_mark_eV": -13.9}, "Au 5d": {"electrons_per_atom": 9.7, "centre_eV": -4.78, "lower_mark_eV": -5.4, "upper_mark_eV": -3.5}, "Bi 6s": {"electrons_per_atom": 1.9, "centre_eV": -11.06, "lower_mark_eV": -12.3, "upper_mark_eV": -6.1}, "Bi 6p": {"electrons_per_atom": 3.8, "centre_eV": -2.69, "lower_mark_eV": -6.2, "upper_mark_eV": -0.6}}, "states_at_the_fermi_level_per_eV_per_atom": 0.38, "mean_states_per_eV_per_atom_in_ranges_from_the_fermi_level": {"−1.5 to 0 eV": 0.48, "−0.3 to 0 eV": 0.42, "0 to 0.3 eV": 0.36, "0 to 1.5 eV": 0.37}, "shares_at_the_fermi_level_percent": {"Bi 6p": 63, "Ba 5d": 17, "Au 5d": 8, "Bi 6s": 5, "the rest": 8}, "states_at_the_fermi_level_per_eV_per_atom_of_its_element": {"Ba 5d": 0.26, "Au 5d": 0.12, "Bi 6s": 0.035, "Bi 6p": 0.48}}, "ground_state": {"method": "r²SCAN+rVV10", "program": "our DFT code", "energy_above_hull_meV_per_atom": 58, "magnetic_order": "none"}, "notes_on_the_results": {"notes": ["Within 1.5 eV of the Fermi level the density of states, per eV and atom and averaged over about 0.1 eV, is highest (0.71) at the lower end of that range. Within 1.5 eV of the Fermi level it is lowest (0.32) at +1.25 eV."]}, "run_times": {"this_property": ["Our DFT code, r²SCAN+rVV10 single point with density of states, 2 runs (8 atoms, 448 k-points, 2,352-point k-mesh for the density of states): 46 to 49 s each on 16 vCPUs (AMD EPYC).", "Of these, the runs added for the analysis of the shells (methods run: r²SCAN+rVV10) used 13 vCPU-minutes.", "Of these, the runs added for the analysis of the Fermi level (methods run: r²SCAN+rVV10) used 12 vCPU-minutes.", "A calculation may also rest on runs that weren't added for it."]}}